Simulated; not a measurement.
{"formula": "Y6Sn2AsTe3", "space_group": "C2/m", "property": "relaxed structure and formation energy", "method": {"name": "r²SCAN+rVV10", "program": "dft"}, "notes": ["A learned potential took the relaxation's first steps, and DFT finished it. No distortion of lower symmetry was looked for, except any that an order of spins or orbitals brings, so the crystal may be unstable against one.", "The values with spin–orbit coupling rest on a further run, with no atom moved. All the others leave it out.", "The hull is built from a list of measured and predicted phases of these elements, in the same method. Most of those were relaxed by a learned potential and then loosely by DFT, which in a few left the potential's cell as it was.", "In our tests the cohesive energies of 22 transition metals missed by 0.4 eV per atom on average, and a compound carries its elements' errors in proportion.", "The states at the Fermi level are averaged over about 0.1 eV.", "A label such as Y1 counts that element's sites, in the structure's order.", "Our list of phases has no other structure of this formula, so none was compared."], "structure": {"cell": {"a": 18.928, "b": 4.316, "c": 8.697, "beta": 103.64}, "sites": [["Y", "4i", 0.1584, 0, 0.0875], ["Y", "4i", 0.169, 0, 0.5748], ["Y", "4i", 0.4966, 0, 0.7691], ["Sn", "4i", 0.334, 0, 0.669], ["As", "2a", 0, 0, 0], ["Te", "2c", 0, 0, 0.5], ["Te", "4i", 0.3332, 0, 0.1659]], "relaxed_in": "r²SCAN+rVV10", "before_relaxation": {"source": "a guess, made by putting other elements into a known structure and scaling its cell", "space_group": "C2/m", "cell": {"a": 19.009, "b": 4.315, "c": 8.744, "beta": 104.32}, "sites": [["Y", "4i", 0.1618, 0, 0.0977], ["Y", "4i", 0.172, 0, 0.5692], ["Y", "4i", 0.4937, 0, 0.7627], ["Sn", "4i", 0.3342, 0, 0.6689], ["As", "2a", 0, 0, 0], ["Te", "2c", 0, 0, 0.5], ["Te", "4i", 0.3342, 0, 0.1667]]}}, "values": {"formation_energy_eV_per_atom": -1.451, "energy_above_hull_meV_per_atom": 11, "cohesive_energy_eV_per_atom": 5.08, "band_gap_eV": 0.0, "states_at_fermi_level_per_eV_per_atom": 0.21, "unenhanced_sommerfeld_coefficient_mJ_per_K2_per_mol_of_atoms": 0.5, "density_g_per_cm3": 5.91, "volume_Å3_per_atom": 28.77, "magnetic_order": "none", "formation_energy_with_spin_orbit_eV_per_atom": -1.449, "band_gap_with_spin_orbit_eV": 0.0, "states_at_fermi_level_with_spin_orbit_per_eV_per_atom": 0.22, "dimensions_of_bonding": 3, "is_polar": false, "nearest_neighbours_Å": {"Y–As": 2.91, "Y–Sn": 2.99, "Y–Te": 3.11}, "neighbours": {"Y1": "1 As at 2.91 Å, 2 Sn at 3.00 Å and 3 Te (2 at 3.11 and 1 at 3.22 Å) [YAsTe₃, with angles of 86, 88, 92 and 177°]", "Y2": "3 Sn (2 at 3.02 and 1 at 3.03 Å) and 3 Te (1 at 3.11 and 2 at 3.13 Å)", "Y3": "2 As at 2.94 Å, 1 Sn at 2.99 Å and 3 Te (1 at 3.14 and 2 at 3.20 Å)", "Sn": "6 Y at 2.99 to 3.03 Å [octahedron, angles 85 to 94°]", "As": "6 Y (2 at 2.91 and 4 at 2.94 Å) [AsY₆ octahedron, angles 85 to 95°]", "Te1": "6 Y (2 at 3.11 and 4 at 3.20 Å) [TeY₆ octahedron, angles 85 to 95°]", "Te2": "6 Y at 3.11 to 3.22 Å [TeY₆ octahedron, angles 85 to 94°]"}, "shortest_distances_of_other_pairs_Å": {"Y–Y": 3.99}, "lowest_mixture_of_other_formulas": [{"formula": "Y2SnTe", "space_group": "I4_1/amd", "share_of_atoms": 0.667, "formation_energy_eV_per_atom": -1.3, "structure_is_from": "Alexandria"}, {"formula": "Y2AsTe", "space_group": "P6_3/mmc", "share_of_atoms": 0.333, "formation_energy_eV_per_atom": -1.787, "structure_is_by_analogy": true}], "energy_above_that_mixture_meV_per_atom": 11}, "notes_on_the_results": {"notes": ["Through its 1 As and 3 Te, Y1 shares edges with 5 Y, and corners with 10 Y (Y–As/Te–Y 88 to 180°). Through its 3 Te, Y2 shares edges with 3 Y, and corners with 9 Y (Y–Te–Y 87 to 180°). Through its 2 As and 3 Te, Y3 shares edges with 8 Y, and corners with 9 Y (Y–As/Te–Y 87 to 180°). That count leaves out Sn.", "The formation energy is relative to hcp Y (ferromagnetic in r²SCAN+rVV10, unlike the real metal; the moments lower that metal by about 40 meV per Y atom), grey Sn, grey As and trigonal Te.", "No lower state came from starting with parallel spins."], "on_the_method": {"known_error": "On compounds with a large volume per atom in our tests, it missed measured formation enthalpies by 0.06 eV per atom and volumes by 1.7% on average. Its competing phases and elements may have used any of our builds. Put on one zero, their energies agreed within 0.13 meV per atom in nine of ten, but about one magnetic run in fifty ended in another state."}}, "run_times": {"relaxation_and_ground_state": ["The learned potential PET-MAD, first guess at the structure, which DFT may not use (12 atoms): 12 s on 4 vCPUs (AMD EPYC).", "r²SCAN+rVV10 single point (12 atoms, 36 k-points, spin-polarised): 24 s on 4 vCPUs (AMD EPYC).", "r²SCAN+rVV10 single point, 4 runs (12 atoms): from 8 s (96 k-points, light settings) to 17 s (96 k-points, spin-polarised, light settings) on 16 vCPUs, summing to 50 s.", "r²SCAN+rVV10 relaxation (12 atoms, 135 k-points, 5 steps): 19 s on 16 vCPUs (AMD EPYC).", "r²SCAN+rVV10 single point with band energies (12 atoms, 135 k-points, bands at 196 k-points): 18 s on 16 vCPUs (AMD EPYC).", "r²SCAN+rVV10 single point with density of states (12 atoms, 80 k-points, 640-point k-mesh for the density of states): 19 s on 16 vCPUs (Intel Xeon).", "r²SCAN+rVV10+SOC single point with density of states (12 atoms, 80 k-points, 640-point k-mesh for the density of states): 62 s on 16 vCPUs (AMD EPYC).", "Together these used 47 vCPU-minutes."]}}